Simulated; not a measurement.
{"formula": "C20H23N3O7", "space_group": "P1", "property": "relaxed structure and formation energy", "method": {"name": "r²SCAN+rVV10", "program": "dft", "known_error": "On molecular and organic crystals with hydrogen in our tests, none with a Hubbard U, it put 14 formation energies 0.1 eV per atom below their measured enthalpies, and made volumes 5% too small, on average. Its competing phases and elements may have used any of our builds. Put on one zero, their energies agreed within 0.13 meV per atom in nine of ten, but about one magnetic run in fifty ended in another state."}, "notes": ["The hull is built from a list of measured and predicted phases of these elements, in the same method. Most of those were relaxed by a learned potential and then loosely by DFT, which in a few left the potential's cell as it was.", "The formation energy leaves out zero-point energy, which matters with so much hydrogen, and in our tests those of compounds rich in N–H bonds lay 0.06 to 0.19 eV per atom below their measured enthalpies.", "The cohesive energy is relative to free atoms, and not to free molecules.", "An organic compound can lie far above the hull and still keep, since its bonds change only over high barriers.", "The groups are judged by their atoms' distances, and leave out bonds to metals.", "A label such as C1 counts that element's sites, in the structure's order.", "The formation energy is relative to graphite, H₂ molecules, O₂ molecules and N₂ molecules.", "Our list of phases has no other structure of this formula, so none was compared.", "In a crystal of molecules, the gap in r²SCAN+rVV10 was typically 35 to 45% narrower than by G₀W₀ in our tests."], "values": {"formation_energy_eV_per_atom": -0.349, "energy_above_hull_meV_per_atom": 160, "cohesive_energy_eV_per_atom": 4.92, "band_gap_eV": 2.17, "gap_is_direct": false, "least_direct_gap_eV": 2.19, "density_g_per_cm3": 1.5, "volume_Å3_per_atom": 8.7, "magnetic_order": "none", "covalent_groups_of_non_metals_per_formula_unit": {"C11H12N2O2": 1, "C2H6O": 1, "C7H5NO4": 1}, "dimensions_of_bonding": 0, "is_polar": true, "nearest_neighbours_Å": {"H–O": 0.98, "H–N": 1.02, "C–H": 1.08, "C–O": 1.22, "C–N": 1.33, "C–C": 1.38}, "neighbours": {"C1": "1 H at 1.09 Å, 1 N at 1.49 Å and 2 C at 1.53 and 1.54 Å", "C2, C18 and C20": "2 O at 1.22 to 1.32 Å (124 to 127° apart) and 1 C at 1.49 to 1.53 Å", "C3 and C14": "1 H at 1.08 to 1.09 Å, 1 N at 1.33 to 1.37 Å and 1 C at 1.38 to 1.39 Å (N–C–C 110 to 124°)", "C4": "2 H at 1.09 and 1.10 Å (108° apart) and 2 C at 1.49 and 1.54 Å (C–C–C 114°)", "C5, C7 and C17": "3 C at 1.38 to 1.49 Å", "C6 and C16": "1 N at 1.34 to 1.37 Å and 2 C at 1.38 to 1.49 Å", "C8, C9, C11, C12, C15 and C19": "1 H at 1.08 to 1.09 Å and 2 C at 1.38 to 1.40 Å (C–C–C 117 to 122°)", "C10": "3 H at 1.09 Å and 1 C at 1.51 Å", "C13": "2 H at 1.09 Å (109° apart), 1 O at 1.43 Å and 1 C at 1.51 Å (O–C–C 112°)", "H1, H2, H3, H5, H6, H7, H8, H9, H10, H11, H12, H14, H15, H16, H18 and H22": "1 C at 1.08 to 1.10 Å", "H4 and H20": "1 N at 1.02 to 1.03 Å, facing 1 O at 1.83 to 1.90 Å (N–H···O 157 to 167°)", "H13 and H19": "1 O at 0.98 to 1.00 Å, facing 1 O at 1.64 to 1.74 Å (O–H···O 156 to 163°)", "H17": "1 N at 1.05 Å, facing 1 O at 1.72 Å (N–H···O 172°)", "H21": "1 N at 1.04 Å, facing 1 N at 1.89 Å (N–H···N 176°)", "H23": "2 O at 1.07 and 1.39 Å (176° apart)", "O1, O4 and O5": "1 C at 1.22 to 1.25 Å", "O2, O3 and O6": "1 H at 0.98 to 1.07 Å and 1 C at 1.30 to 1.43 Å", "O7": "1 C at 1.26 Å and 1 H at 1.39 Å", "N1": "1 H at 1.02 Å and 2 C at 1.37 Å (C–N–C 109°)", "N2": "2 C at 1.33 and 1.34 Å (117° apart)", "N3": "3 H (1 at 1.03, 1 at 1.04 and 1 at 1.05 Å) and 1 C at 1.49 Å"}, "lowest_mixture_of_other_formulas": [{"formula": "NH3·H2O", "space_group": "Pbca", "share_of_atoms": 0.396, "formation_energy_eV_per_atom": -0.675}, {"formula": "C", "share_of_atoms": 0.377}, {"formula": "H2O", "space_group": "R-3", "share_of_atoms": 0.226, "formation_energy_eV_per_atom": -1.067, "structure_is_from": "the Materials Project"}], "energy_above_that_mixture_meV_per_atom": 160}, "structure": {"cell": {"a": 6.68, "b": 7.647, "c": 9.559, "alpha": 85.49, "beta": 82.17, "gamma": 72.52}, "sites": [["C", "1a", 0, 0, 0], ["C", "1a", 0.0061, 0.0704, 0.1441], ["C", "1a", 0.1441, 0.0821, 0.6253], ["C", "1a", 0.1744, 0.0434, 0.8929], ["C", "1a", 0.1826, 0.9785, 0.7486], ["C", "1a", 0.2373, 0.7911, 0.5627], ["C", "1a", 0.2409, 0.7911, 0.7109], ["C", "1a", 0.2913, 0.6294, 0.4905], ["C", "1a", 0.297, 0.624, 0.7878], ["C", "1a", 0.3202, 0.4106, 0.1238], ["C", "1a", 0.3473, 0.4657, 0.5696], ["C", "1a", 0.3496, 0.4626, 0.7164], ["C", "1a", 0.3952, 0.2672, 0.2389], ["C", "1a", 0.7065, 0.9714, 0.5889], ["C", "1a", 0.7238, 0.8742, 0.4685], ["C", "1a", 0.7607, 0.7106, 0.7307], ["C", "1a", 0.7681, 0.6844, 0.4831], ["C", "1a", 0.7691, 0.6191, 0.8739], ["C", "1a", 0.7872, 0.6012, 0.6168], ["C", "1a", 0.7925, 0.5728, 0.3572], ["H", "1a", 0.0211, 0.8529, 0.0102], ["H", "1a", 0.0976, 0.2292, 0.6082], ["H", "1a", 0.148, 0.1918, 0.8884], ["H", "1a", 0.1531, 0.0078, 0.4111], ["H", "1a", 0.2472, 0.5462, 0.1676], ["H", "1a", 0.2033, 0.378, 0.069], ["H", "1a", 0.2905, 0.6326, 0.377], ["H", "1a", 0.2633, 0.2604, 0.3185], ["H", "1a", 0.3017, 0.6209, 0.9008], ["H", "1a", 0.3249, 0.9786, 0.9353], ["H", "1a", 0.3901, 0.3372, 0.5169], ["H", "1a", 0.3943, 0.3313, 0.7742], ["H", "1a", 0.386, 0.0269, 0.187], ["H", "1a", 0.4552, 0.4191, 0.0478], ["H", "1a", 0.5134, 0.3019, 0.2906], ["H", "1a", 0.68, 0.119, 0.5808], ["H", "1a", 0.6709, 0.0844, 0.0334], ["H", "1a", 0.703, 0.9435, 0.3658], ["H", "1a", 0.7336, 0.6677, 0.0718], ["H", "1a", 0.7773, 0.2248, 0.9252], ["H", "1a", 0.7688, 0.023, 0.865], ["H", "1a", 0.8157, 0.4551, 0.634], ["H", "1a", 0.8731, 0.3199, 0.2913], ["O", "1a", 0.1468, 0.9763, 0.2164], ["O", "1a", 0.495, 0.0893, 0.1833], ["O", "1a", 0.7196, 0.734, 0.978], ["O", "1a", 0.7488, 0.6477, 0.2424], ["O", "1a", 0.8149, 0.4528, 0.8913], ["O", "1a", 0.8625, 0.3961, 0.3825], ["O", "1a", 0.8725, 0.2219, 0.1746], ["N", "1a", 0.1783, 0.9701, 0.5137], ["N", "1a", 0.7237, 0.8932, 0.718], ["N", "1a", 0.7898, 0.0892, 0.951]], "relaxed_in": "r²SCAN+rVV10", "before_relaxation": {"source": "a measured one from the Crystallography Open Database", "space_group": "P1", "cell": {"a": 7.032, "b": 7.759, "c": 9.58, "alpha": 85.44, "beta": 81.89, "gamma": 71.84}, "sites": [["C", "1a", 0, 0, 0], ["C", "1a", 0.0027, 0.071, 0.1444], ["C", "1a", 0.1346, 0.0781, 0.627], ["C", "1a", 0.165, 0.0409, 0.8922], ["C", "1a", 0.1733, 0.9768, 0.7472], ["C", "1a", 0.2273, 0.7918, 0.5624], ["C", "1a", 0.2318, 0.7914, 0.7089], ["C", "1a", 0.2789, 0.6321, 0.4901], ["C", "1a", 0.2876, 0.6257, 0.783], ["C", "1a", 0.3173, 0.4066, 0.1265], ["C", "1a", 0.3341, 0.4722, 0.5665], ["C", "1a", 0.339, 0.4676, 0.7117], ["C", "1a", 0.3934, 0.2619, 0.232], ["C", "1a", 0.704, 0.9629, 0.5865], ["C", "1a", 0.7202, 0.8683, 0.4674], ["C", "1a", 0.7525, 0.7089, 0.7269], ["C", "1a", 0.759, 0.6829, 0.481], ["C", "1a", 0.7643, 0.6185, 0.8703], ["C", "1a", 0.7755, 0.6016, 0.6136], ["C", "1a", 0.7846, 0.5706, 0.3541], ["H", "1a", 0.0255, 0.8683, 0.0093], ["H", "1a", 0.0918, 0.2043, 0.6214], ["H", "1a", 0.1429, 0.171, 0.8861], ["H", "1a", 0.1544, 0.0024, 0.4239], ["H", "1a", 0.2359, 0.5146, 0.1736], ["H", "1a", 0.2374, 0.3683, 0.0692], ["H", "1a", 0.276, 0.6342, 0.3933], ["H", "1a", 0.2825, 0.2527, 0.302], ["H", "1a", 0.2902, 0.6217, 0.88], ["H", "1a", 0.2947, 0.984, 0.926], ["H", "1a", 0.3692, 0.3635, 0.5205], ["H", "1a", 0.3775, 0.3564, 0.7608], ["H", "1a", 0.4034, 0.0304, 0.168], ["H", "1a", 0.429, 0.4313, 0.0678], ["H", "1a", 0.4907, 0.2923, 0.2799], ["H", "1a", 0.6792, 0.0879, 0.576], ["H", "1a", 0.7029, 0.0747, 0.0204], ["H", "1a", 0.7053, 0.9283, 0.3798], ["H", "1a", 0.7474, 0.6684, 0.054], ["H", "1a", 0.782, 0.2023, 0.9299], ["H", "1a", 0.7898, 0.03, 0.876], ["H", "1a", 0.8016, 0.4767, 0.6267], ["H", "1a", 0.8484, 0.3334, 0.306], ["O", "1a", 0.1417, 0.9854, 0.2123], ["O", "1a", 0.4858, 0.0922, 0.1675], ["O", "1a", 0.7321, 0.7293, 0.9733], ["O", "1a", 0.75, 0.6431, 0.2413], ["O", "1a", 0.796, 0.457, 0.8889], ["O", "1a", 0.845, 0.3989, 0.3807], ["O", "1a", 0.8665, 0.2133, 0.1767], ["N", "1a", 0.1671, 0.9695, 0.5151], ["N", "1a", 0.7216, 0.8876, 0.7152], ["N", "1a", 0.7984, 0.0853, 0.9517]]}}, "measured": ["Measured at 298 K: a = 7.032 Å, b = 7.759 Å, c = 9.580 Å, α = 85.44°, β = 81.89° and γ = 71.84° (Di, Acta Crystallographica E, 2010; COD 2225832). The relaxed volume is 6.2% smaller. In the measured cell, the relaxed fractional coordinates put every atom but H within 0.14 Å of its measured place, and every H within 0.28 Å. A measured place of H is often rough, above all where it was found with X-rays, which hardly see H and put it too near the atom that it is bonded to. One C atom's 2 nearest O in the measured crystal lie at a mean of 1.24 Å, and in the relaxed one the same atoms lie at a mean of 1.27 Å. Either the calculation or the measurement may be at fault, since published coordinates are often much less sure than the cell."], "notes_on_the_results": {"notes": ["DFT reaches this structure both by itself and after a learned potential has taken the relaxation's first steps. No distortion of lower symmetry was looked for, except any that an order of spins or orbitals brings, so the crystal may be unstable against one.", "Its volume ends 6% smaller than in the measured structure from which it began. The calculation leaves out thermal and zero-point expansion.", "The strongest bonds, judged by their lengths, form separate C₁₈H₁₇O₆N₃ and C₂H₆O groups, and the shortest contact between those is H–O at 1.64 Å. That joins two of one kind of part, and not parts of different kinds. Between atoms other than H it is O–O at 2.58 Å.", "No moments survive from a start with parallel spins.", "The band gap is indirect, from the zone-boundary point k = (0.5, 0, 0.5) to the zone-boundary point k = (0.5, 0.5, 0.5). The least direct gap lies at the zone-boundary point k = (0.5, 0, 0.5). Here k is in the reciprocal axes of the conventional cell."]}, "run_times": {"relaxation_and_ground_state": ["The learned potential PET-MAD, first guess at the structure, which DFT may not use (53 atoms): 58 s on 4 vCPUs (AMD EPYC).", "r²SCAN+rVV10 single point, 2 runs (53 atoms, 24 k-points, spin-polarised): 33 to 41 s each on 16 vCPUs (Intel Xeon).", "r²SCAN+rVV10 relaxation, 4 runs (53 atoms): from 16 s (24 k-points, 2 steps) to 78 s (24 k-points, 14 steps) on 16 vCPUs, summing to 2.4 min.", "r²SCAN+rVV10 single point with band energies, 2 runs (53 atoms, 24 k-points): 13 s (bands at 45 k-points) and 48 s (bands at 107 k-points) on 16 vCPUs.", "Together these used 78 vCPU-minutes."]}}